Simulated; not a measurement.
{"formula": "Y3O4Br", "space_group": "Cmcm", "property": "point defect", "of": {"defect": "interstitial O"}, "method": {"name": "HSE06 supercell at one k-point, with the atoms held where r²SCAN left them after a search in PBEsol, and corrected for its size", "program": "VASP 6.6.1, with our DFT code for the band gap and the permittivities, and pydefect 0.10.1 for the correction"}, "notes": ["Charges from +2 to −2 were calculated, in a supercell of 80 atoms whose images lie 11.6 Å apart. There, at one mean-value k-point, away from Γ, VASP relaxed 16 defect structures with PBEsol, and then, with r²SCAN, the best at each charge that the defect held. A relaxation stops, often at its first step in the second functional, once it is predicted to gain under 4 meV more in the first or 8 meV in the second, and that gain is counted. One that runs out of steps may have up to 50 meV left. The size correction (after Kumagai and Oba) uses a static permittivity of 9.4 to 15.0 by axis.", "Only its likeliest places were calculated, so a lower one may have been missed. Only the nearest neighbours are listed, so longer bonds may be left out.", "The remaining notes are on the crystal's structure and ground state.", "The gap in r²SCAN is typically 20 to 30% too narrow, by our tests."], "caution": "Some of these results are doubtful; see the notes after them.", "values": {"host_band_gap_eV": 5.77, "stable_charges": [0, -2], "transition_levels": [{"charges": "0/-2", "above_valence_band_eV": 2.87, "below_conduction_band_eV": 2.9}]}, "structure": {"cell": {"a": 4.064, "b": 11.721, "c": 11.616}, "sites": [["Y", "4c", 0, 0.3819, 0.25], ["Y", "8f", 0, 0.3141, 0.603], ["O", "4c", 0, 0.5666, 0.25], ["O", "4c", 0, 0.809, 0.25], ["O", "8f", 0, 0.27, 0.0896], ["Br", "4a", 0, 0, 0]], "relaxed_in": "r²SCAN", "starting_structure": "a calculated one from the Materials Project"}, "ground_state": {"method": "r²SCAN", "program": "our DFT code", "energy_above_hull_meV_per_atom": 0, "magnetic_order": "none"}, "notes_on_the_results": {"notes": ["VASP then ran HSE06 on five of the defect's structures and on the perfect cell, with the atoms held. Those are the states that were stable in r²SCAN or might become so, and the hybrid hasn't tested any other charge. The valence-band top is the perfect cell's highest level, moved by r²SCAN's step from its k-point to the true top, and the gap of 5.8 eV is HSE06's by our DFT code.", "As the Fermi level rises through the gap, the defect's charge goes from 0 to −2. (0/−2) lies 2.87 eV above the valence-band top and 2.90 eV below the conduction-band bottom. It takes more than one electron at once (negative U), and there the charge −1 lies 0.14 eV higher. No positive state was found to be stable in the gap (though the crossing (+1/0) lies only 0.03 eV inside the valence band).", "Counting from the valence-band top, the study from r²SCAN's energies, in the same gap, has (+2/0) at 0.07 eV; (0/−2) at 2.84 eV. Not all of that study's levels are settled.", "At a charge of −2, it has 3 Y at 2.22 to 2.28 Å, and 2 Br atoms have moved 0.7 Å away from it. At a charge of 0, it has 1 O at 1.53 Å, and one O atom has moved 0.8 Å away from it.", "At a charge of +1, HSE06 leaves a force of 2.5 eV/Å, net of any in the perfect cell, on an atom of a localised state that misses being stable by 0.03 eV, so that state might gain up to some tenths of an eV by relaxing.", "HSE06 often makes so wide a gap too narrow, by a few tenths of an eV or, in the widest, by over 2 eV, so levels may lie further from one edge or both than is given, and one just inside the true gap may be missed."], "on_the_method": {"known_error": "This sort of defect wasn't checked systematically, but donors' levels deeper than 0.1 eV were 0.3 eV from measured ones on average, and anion vacancies' 0.5 eV."}}, "run_times": {"this_property": ["Our DFT code, r²SCAN single point (16 atoms, 40 k-points): 7 s on 4 vCPUs (Intel Xeon 6975P-C).", "Our DFT code, HSE06 single point with band energies (16 atoms, 24 k-points, bands at 1 k-point): 62 s on 16 vCPUs (AMD EPYC).", "Our DFT code, r²SCAN single point with band energies (16 atoms, 96 k-points, bands at 4 k-points): 12 s on 4 vCPUs (AMD EPYC).", "Our DFT code, r²SCAN DFPT Γ-point phonons, permittivity and Born charges with their ground state (16 atoms, 40 k-points, further k-points of its own for the field's response): 46 s on 16 vCPUs (AMD EPYC).", "pydefect, finite-size charge corrections, 19 runs: 2 to 3 s each on 4 vCPUs (AMD EPYC), summing to 50 s.", "Its runs, timed or not, include those on the perfect crystal, and the semilocal search for the defect's structures."]}}